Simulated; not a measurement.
{"series": "Ions by the loss of Cl from WCl₅₋ₙBrₙ, in the gas", "what_changes": "the number of Cl ligands that Br replaces, n", "about": "These values are gathered from the members' own records, and the series may have further members that aren't given here. A pair of members is compared in the methods that have both. The methods disagree on it if two put it in opposite orders, each by more than any stated margin, and it's otherwise too close to tell if one is within that margin. Signs are counted likewise. A percentage is null where the mean size is within the margin. Agreement between methods doesn't show that they're right.", "quantities": [{"quantity": "the threshold at 0 K of dissociative attachment, with the electron on what is lost, in eV", "methods_and_checks": ["A threshold is the least energy that an electron has to bring for the parts at rest, with no barrier or resonance calculated, and a negative one means that the step gives out energy. Single points in PySCF, in a triple-zeta basis with diffuse functions (quadruple zeta for CCSD(T)), on ωB97X-D3(BJ) structures, with a shared spin–orbit shift and, unless the value is vertical, zero-point energy. A member may never have been made. Each ion has the lowest form that any start reached. Other isomers weren't searched for, and may lie lower. Thresholds of attachment aren't checked against measurements."], "members": [{"member": "e⁻ + WCl5 → WCl4 + Cl⁻", "ωB97M-V": -0.94, "PBE0-D3(BJ)": -0.74, "r²SCAN-D4": -0.65, "B2GP-PLYP-D3(BJ)": -0.63, "CCSD(T)": -0.79}, {"member": "e⁻ + WCl4Br → WCl3Br + Cl⁻", "ωB97M-V": -0.96, "PBE0-D3(BJ)": -0.75, "r²SCAN-D4": -0.67, "B2GP-PLYP-D3(BJ)": -0.64, "CCSD(T)": -0.81}, {"member": "e⁻ + WCl3Br2 → WCl2Br2 + Cl⁻", "ωB97M-V": -0.99, "PBE0-D3(BJ)": -0.78, "r²SCAN-D4": -0.71, "B2GP-PLYP-D3(BJ)": -0.66, "CCSD(T)": -0.84}, {"member": "e⁻ + WCl2Br3 → WClBr3 + Cl⁻", "ωB97M-V": -1.02, "PBE0-D3(BJ)": -0.8, "r²SCAN-D4": -0.73, "B2GP-PLYP-D3(BJ)": -0.67, "CCSD(T)": -0.87}, {"member": "e⁻ + WClBr4 → WBr4 + Cl⁻", "ωB97M-V": -1.04, "PBE0-D3(BJ)": -0.82, "r²SCAN-D4": -0.76, "B2GP-PLYP-D3(BJ)": -0.69, "CCSD(T)": -0.89}], "agreement": {"margin": 0.05, "all methods": {"on_each_member's_sign": {"agree": 5, "disagree": 0}, "on_each_pair's_order": {"agree": 1, "disagree": 0, "too_close_to_tell": 9}}, "PBE0-D3(BJ) against ωB97M-V": {"on_each_member's_sign": {"agree": 5, "disagree": 0}, "on_each_pair's_order": {"agree": 3, "disagree": 0, "too_close_to_tell": 7}, "mean_difference": 0.212, "mean_absolute_difference_as_percent_of_the_mean_size": 21.4, "mean_absolute_difference_in_changes_between_members_as_percent_of_their_mean_size": 19.2}, "r²SCAN-D4 against ωB97M-V": {"on_each_member's_sign": {"agree": 5, "disagree": 0}, "on_each_pair's_order": {"agree": 4, "disagree": 0, "too_close_to_tell": 6}, "mean_difference": 0.286, "mean_absolute_difference_as_percent_of_the_mean_size": 28.9, "mean_absolute_difference_in_changes_between_members_as_percent_of_their_mean_size": 11.5}, "B2GP-PLYP-D3(BJ) against ωB97M-V": {"on_each_member's_sign": {"agree": 5, "disagree": 0}, "on_each_pair's_order": {"agree": 1, "disagree": 0, "too_close_to_tell": 9}, "mean_difference": 0.332, "mean_absolute_difference_as_percent_of_the_mean_size": 33.5, "mean_absolute_difference_in_changes_between_members_as_percent_of_their_mean_size": 42.3}, "CCSD(T) against ωB97M-V": {"on_each_member's_sign": {"agree": 5, "disagree": 0}, "on_each_pair's_order": {"agree": 4, "disagree": 0, "too_close_to_tell": 6}, "mean_difference": 0.15, "mean_absolute_difference_as_percent_of_the_mean_size": 15.2, "mean_absolute_difference_in_changes_between_members_as_percent_of_their_mean_size": 0.0}}}, {"quantity": "the threshold at 0 K of dissociative ionisation, in eV", "methods_and_checks": ["A threshold is the least energy that an electron has to bring for the parts at rest, with no barrier or resonance calculated, and a negative one means that the step gives out energy. Single points in PySCF, in a triple-zeta basis with diffuse functions (quadruple zeta for CCSD(T)), on ωB97X-D3(BJ) structures, with a shared spin–orbit shift and, unless the value is vertical, zero-point energy. A member may never have been made. Each ion has the lowest form that any start reached. Other isomers weren't searched for, and may lie lower. The check that follows covers only the members that are marked as within it. On 16 measured thresholds of dissociative ionisation (of halomethanes, three hydrides and three carbonyls), ωB97M-V is off by a mean of 0.25 eV (2.1%), which passes the limit of 3% that was set beforehand, as do its trends."], "members": [{"member": "e⁻ + WCl5 → WCl4⁺ + Cl + 2 e⁻", "ωB97M-V": 10.9, "PBE0-D3(BJ)": 10.88, "r²SCAN-D4": 10.88, "B2GP-PLYP-D3(BJ)": 10.85, "CCSD(T)": 10.86}, {"member": "e⁻ + WCl4Br → WCl3Br⁺ + Cl + 2 e⁻", "ωB97M-V": 10.81, "PBE0-D3(BJ)": 10.77, "r²SCAN-D4": 10.78, "B2GP-PLYP-D3(BJ)": 10.75, "CCSD(T)": 10.76}, {"member": "e⁻ + WCl3Br2 → WCl2Br2⁺ + Cl + 2 e⁻", "ωB97M-V": 10.7, "PBE0-D3(BJ)": 10.65, "r²SCAN-D4": 10.65, "B2GP-PLYP-D3(BJ)": 10.62, "CCSD(T)": 10.63}, {"member": "e⁻ + WCl2Br3 → WClBr3⁺ + Cl + 2 e⁻", "ωB97M-V": 10.62, "PBE0-D3(BJ)": 10.57, "r²SCAN-D4": 10.56, "B2GP-PLYP-D3(BJ)": 10.51, "CCSD(T)": 10.54}, {"member": "e⁻ + WClBr4 → WBr4⁺ + Cl + 2 e⁻", "ωB97M-V": 10.55, "PBE0-D3(BJ)": 10.49, "r²SCAN-D4": 10.48, "B2GP-PLYP-D3(BJ)": 10.41, "CCSD(T)": 10.44}], "agreement": {"margin": 0.05, "all methods": {"on_each_member's_sign": {"agree": 5, "disagree": 0}, "on_each_pair's_order": {"agree": 10, "disagree": 0}}, "PBE0-D3(BJ) against ωB97M-V": {"on_each_member's_sign": {"agree": 5, "disagree": 0}, "on_each_pair's_order": {"agree": 10, "disagree": 0}, "mean_difference": -0.044, "mean_absolute_difference_as_percent_of_the_mean_size": 0.4, "mean_absolute_difference_in_changes_between_members_as_percent_of_their_mean_size": 10.1}, "r²SCAN-D4 against ωB97M-V": {"on_each_member's_sign": {"agree": 5, "disagree": 0}, "on_each_pair's_order": {"agree": 10, "disagree": 0}, "mean_difference": -0.046, "mean_absolute_difference_as_percent_of_the_mean_size": 0.4, "mean_absolute_difference_in_changes_between_members_as_percent_of_their_mean_size": 14.6}, "B2GP-PLYP-D3(BJ) against ωB97M-V": {"on_each_member's_sign": {"agree": 5, "disagree": 0}, "on_each_pair's_order": {"agree": 10, "disagree": 0}, "mean_difference": -0.088, "mean_absolute_difference_as_percent_of_the_mean_size": 0.8, "mean_absolute_difference_in_changes_between_members_as_percent_of_their_mean_size": 25.8}, "CCSD(T) against ωB97M-V": {"on_each_member's_sign": {"agree": 5, "disagree": 0}, "on_each_pair's_order": {"agree": 10, "disagree": 0}, "mean_difference": -0.07, "mean_absolute_difference_as_percent_of_the_mean_size": 0.7, "mean_absolute_difference_in_changes_between_members_as_percent_of_their_mean_size": 19.1}}}, {"quantity": "the threshold at 0 K of dissociative attachment, with the electron on what remains, in eV", "methods_and_checks": ["A threshold is the least energy that an electron has to bring for the parts at rest, with no barrier or resonance calculated, and a negative one means that the step gives out energy. Single points in PySCF, in a triple-zeta basis with diffuse functions (quadruple zeta for CCSD(T)), on ωB97X-D3(BJ) structures, with a shared spin–orbit shift and, unless the value is vertical, zero-point energy. A member may never have been made. Each ion has the lowest form that any start reached. Other isomers weren't searched for, and may lie lower. Thresholds of attachment aren't checked against measurements."], "members": [{"member": "e⁻ + WCl5 → WCl4⁻ + Cl", "note": "CCSD(T) is unsure, since its triples move it by 0.61 eV for this value.", "ωB97M-V": 0.35, "PBE0-D3(BJ)": 0.66, "r²SCAN-D4": 0.96, "B2GP-PLYP-D3(BJ)": 0.78, "CCSD(T)": 0.47}, {"member": "e⁻ + WCl4Br → WCl3Br⁻ + Cl", "note": "CCSD(T) is unsure, since its triples move it by 0.62 eV for this value.", "ωB97M-V": 0.28, "PBE0-D3(BJ)": 0.61, "r²SCAN-D4": 0.91, "B2GP-PLYP-D3(BJ)": 0.75, "CCSD(T)": 0.42}, {"member": "e⁻ + WCl3Br2 → WCl2Br2⁻ + Cl", "note": "CCSD(T) is unsure, since its triples move it by 0.63 eV for this value.", "ωB97M-V": 0.2, "PBE0-D3(BJ)": 0.54, "r²SCAN-D4": 0.83, "B2GP-PLYP-D3(BJ)": 0.71, "CCSD(T)": 0.35}, {"member": "e⁻ + WCl2Br3 → WClBr3⁻ + Cl", "note": "CCSD(T) is unsure, since its triples move it by 0.64 eV for this value.", "ωB97M-V": 0.13, "PBE0-D3(BJ)": 0.49, "r²SCAN-D4": 0.77, "B2GP-PLYP-D3(BJ)": 0.68, "CCSD(T)": 0.29}, {"member": "e⁻ + WClBr4 → WBr4⁻ + Cl", "note": "CCSD(T) is unsure, since its triples move it by 0.65 eV for this value.", "ωB97M-V": 0.07, "PBE0-D3(BJ)": 0.44, "r²SCAN-D4": 0.72, "B2GP-PLYP-D3(BJ)": 0.65, "CCSD(T)": 0.24}], "agreement": {"margin": 0.05, "all methods": {"on_each_member's_sign": {"agree": 5, "disagree": 0}, "on_each_pair's_order": {"agree": 6, "disagree": 0, "too_close_to_tell": 4}}, "PBE0-D3(BJ) against ωB97M-V": {"on_each_member's_sign": {"agree": 5, "disagree": 0}, "on_each_pair's_order": {"agree": 7, "disagree": 0, "too_close_to_tell": 3}, "mean_difference": 0.342, "mean_absolute_difference_as_percent_of_the_mean_size": 166.0, "mean_absolute_difference_in_changes_between_members_as_percent_of_their_mean_size": 21.1}, "r²SCAN-D4 against ωB97M-V": {"on_each_member's_sign": {"agree": 5, "disagree": 0}, "on_each_pair's_order": {"agree": 8, "disagree": 0, "too_close_to_tell": 2}, "mean_difference": 0.632, "mean_absolute_difference_as_percent_of_the_mean_size": 306.8, "mean_absolute_difference_in_changes_between_members_as_percent_of_their_mean_size": 12.7}, "B2GP-PLYP-D3(BJ) against ωB97M-V": {"on_each_member's_sign": {"agree": 5, "disagree": 0}, "on_each_pair's_order": {"agree": 6, "disagree": 0, "too_close_to_tell": 4}, "mean_difference": 0.508, "mean_absolute_difference_as_percent_of_the_mean_size": 246.6, "mean_absolute_difference_in_changes_between_members_as_percent_of_their_mean_size": 53.5}, "CCSD(T) against ωB97M-V": {"on_each_member's_sign": {"agree": 5, "disagree": 0}, "on_each_pair's_order": {"agree": 8, "disagree": 0, "too_close_to_tell": 2}, "mean_difference": 0.148, "mean_absolute_difference_as_percent_of_the_mean_size": 71.8, "mean_absolute_difference_in_changes_between_members_as_percent_of_their_mean_size": 16.9}}}]}